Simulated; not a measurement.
{"formula": "LaSbTe", "space_group": "P4/nmm", "property": "shifts of the vibrations at Γ with pressure", "method": {"name": "harmonic modes at Γ, from force constants by displacements in r²SCAN+rVV10, in cells with 2% less and more volume, with the shape and atoms relaxed", "program": "The DFT code, with our own scripts for the modes and their slopes", "known_error": "In our only test on a metal, Sb, the slope was nearly twice the measured one, while in 14 insulators without moments, half of 62 measured slopes, all under 10 cm⁻¹ per GPa, were met within 0.4."}, "notes": ["A Grüneisen parameter is −d ln ν/d ln V, and a slope is that times the frequency over the bulk modulus, both at zero pressure and 0 K.", "A line whose frequency is imaginary or zero is given no shift.", "In our tests, two codes' Grüneisen parameters differed by up to 0.15 for lines above 170 cm⁻¹, and mostly by up to 0.4 for those from 90 to 150, and none under 90 was compared. For a line near 90 cm⁻¹ that pressure softens fast, they were −5.9 and −4.4.", "A negative frequency is an imaginary one.", "The k-points can move a metal's low modes far: in our tests a denser mesh raised one by half in one metal, and made a large imaginary one real in another.", "The values leave out spin–orbit coupling."], "caution": "Some of these results are doubtful; see the notes after them.", "structure": {"origin_choice": 2, "cell": {"a": 4.397, "c": 9.637}, "sites": [["La", "2c", 0.25, 0.25, 0.2773], ["Sb", "2a", 0.75, 0.25, 0], ["Te", "2c", 0.25, 0.25, 0.6274]], "relaxed_in": "r²SCAN+rVV10", "starting_structure": "a calculated one from the Materials Project"}, "values": {"highest_mode_slope_cm-1_per_GPa": null, "highest_mode_gruneisen_parameter": null, "least_gruneisen_parameter_of_modes_from_50_cm-1": null, "modes": [{"frequency_cm-1": -112, "symmetry": "Eg", "allowed_in": "Raman", "gruneisen_parameter": null, "slope_cm-1_per_GPa": null, "kinetic_energy_and_motion": "Sb 98%; stretches Sb–Sb"}, {"frequency_cm-1": 60, "symmetry": "Eg", "allowed_in": "Raman", "gruneisen_parameter": null, "slope_cm-1_per_GPa": null, "kinetic_energy_and_motion": "La 54%, Te 45%"}, {"frequency_cm-1": 62, "symmetry": "Eu", "allowed_in": "infrared", "gruneisen_parameter": null, "slope_cm-1_per_GPa": null, "kinetic_energy_and_motion": "Sb 68%, Te 22%"}, {"frequency_cm-1": 88, "symmetry": "B1g", "allowed_in": "Raman", "gruneisen_parameter": null, "slope_cm-1_per_GPa": null, "kinetic_energy_and_motion": "Sb 100%"}, {"frequency_cm-1": 102, "symmetry": "A1g", "allowed_in": "Raman", "gruneisen_parameter": null, "slope_cm-1_per_GPa": null, "kinetic_energy_and_motion": "Te 96%; stretches La–Te"}, {"frequency_cm-1": 104, "symmetry": "A2u", "allowed_in": "infrared", "gruneisen_parameter": null, "slope_cm-1_per_GPa": null, "kinetic_energy_and_motion": "Te 58%, Sb 41%"}, {"frequency_cm-1": 115, "symmetry": "A1g", "allowed_in": "Raman", "gruneisen_parameter": null, "slope_cm-1_per_GPa": null, "kinetic_energy_and_motion": "La 96%"}, {"frequency_cm-1": 135, "symmetry": "A2u", "allowed_in": "infrared", "gruneisen_parameter": null, "slope_cm-1_per_GPa": null, "kinetic_energy_and_motion": "La 62%, Sb 28%"}, {"frequency_cm-1": 137, "symmetry": "Eu", "allowed_in": "infrared", "gruneisen_parameter": null, "slope_cm-1_per_GPa": null, "kinetic_energy_and_motion": "La 54%, Te 46%; stretches La–Te"}, {"frequency_cm-1": 140, "symmetry": "Eg", "allowed_in": "Raman", "gruneisen_parameter": null, "slope_cm-1_per_GPa": null, "kinetic_energy_and_motion": "Te 55%, La 44%; stretches La–Te"}], "bulk_modulus_GPa": 60, "percent_change_of_axes_for_1_percent_of_volume": {"a": 0.29, "c": 0.43}}, "ground_state": {"method": "r²SCAN+rVV10", "program": "dft", "energy_above_hull_meV_per_atom": 0, "magnetic_order": "none"}, "notes_on_the_results": {"notes": ["In frozen waves, with the same functional and other k-points, the mode nearest to the one at 112i cm⁻¹ lies at 67i, so that frequency is doubtful.", "If it's really a metal, free electrons largely hide the infrared lines.", "An imaginary frequency means that in r²SCAN+rVV10 the crystal would distort along that vibration. Moving the atoms along the vibration at 112i cm⁻¹ would lower the space group to C2/m or P2_1/m, or further, depending on how its components are combined.", "No shift counts as a value, since the structure is unstable as calculated.", "Its harmonic spectrum, by frozen waves, has a mode of 68i cm⁻¹ at Z, so the crystal may distort at 0 K, and all of this is for the undistorted structure."]}, "run_times": {"this_property": ["r²SCAN+rVV10 relaxation in a fixed cell, 5 runs (6 atoms, 486 k-points): from 9 s (2 steps) to 12 s (4 steps) on 16 vCPUs (AMD EPYC), summing to 54 s.", "r²SCAN+rVV10 finite-difference Γ-point phonons with their ground state, 3 runs (6 atoms, 486 k-points): 1.7 to 1.8 min each on 16 vCPUs, summing to 5.3 min.", "Together these used 99 vCPU-minutes."]}}